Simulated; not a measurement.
{"formula": "ScRh2PtB", "space_group": "P4/mmm", "property": "electric field gradients and quadrupole couplings", "method": {"name": "r²SCAN", "program": "dft", "known_error": "In our tests on 74 crystals, 83 quadrupole couplings of various elements lay typically 10% from the measured ones, and within 25% four times in five, though small ones can be far off."}, "notes": ["The gradients are for atoms at rest. Vzz is the tensor's principal value of largest size. A coupling is the size of eQVzz/h, for the isotope's tabulated quadrupole moment Q (Stone, IAEA, INDC(NDS)-0833, 2021).", "Spin–orbit coupling is left out, which can move the gradients at and beside Pt. In our tests it moved some heavy elements' by next to nothing, and Bi's in Bi₂Se₃ by over half."], "caution": "Some of these results are doubtful; see the notes after them.", "structure": {"cell": {"a": 4.127, "c": 4.123}, "sites": [["Sc", "1a", 0, 0, 0], ["Rh", "2e", 0, 0.5, 0.5], ["Pt", "1c", 0.5, 0.5, 0], ["B", "1d", 0.5, 0.5, 0.5]], "relaxed_in": "r²SCAN", "starting_structure": "a calculated one from the Alexandria database"}, "values": {"sites": {"Sc": {"Vzz_1e21_V_per_m2": -0.03}, "Rh": {"Vzz_1e21_V_per_m2": 3.51, "asymmetry": 0.21}, "Pt": {"Vzz_1e21_V_per_m2": null}, "B": {"Vzz_1e21_V_per_m2": 0.02}}}, "ground_state": {"method": "r²SCAN", "program": "dft", "energy_above_hull_meV_per_atom": 22, "magnetic_order": "none"}, "notes_on_the_results": {"notes": ["In 10²¹ V/m², Vzz comes out as −16.7 (asymmetry 0.00) at Pt. That isn't given as a value, since this run lacks the harder PAW data that we use for that element.", "By Löwdin's projections, B's p orbital along the axis of Vzz holds 0.92 electrons, and the two across it 0.88 each on average. These counts move charge from anions to cations, so they compare only between sites with like neighbours, and to about 0.03 electron. In our tests an imbalance of under 0.2 electron followed the gradient poorly.", "At Sc and Rh, a coarser mesh of k-points may change the gradient by up to a quarter, or by 0.04 × 10²¹ V/m² where it is small.", "At Sc the asymmetry comes out as 0.00, and 45Sc's coupling and highest NQR line as 0.159 and 0.034 MHz. Only Vzz is given as a value, and it shows only that the gradient is near zero, since in a metal so small a one may be mostly the k-mesh's noise.", "At B the asymmetry comes out as 0.00, with Vzz along c (towards a neighbouring Pt), and 11B's coupling and highest NQR line as 0.023 and 0.012 MHz. Only Vzz is given as a value, and it shows only that the gradient is near zero, since in a metal so small a one may be mostly the k-mesh's noise."]}, "run_times": {"this_property": ["r²SCAN single point with electric field gradients, 2 runs (5 atoms): 14 s (2,560 k-points) and 23 s (5,488 k-points) on 4 vCPUs (AMD EPYC).", "r²SCAN single point (5 atoms, 1,152 k-points): 10 s on 4 vCPUs (AMD EPYC).", "Together these used 3.1 vCPU-minutes."]}}